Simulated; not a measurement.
{"formula": "Sc6CoRh5", "space_group": "Cmmm", "property": "electric field gradients and quadrupole couplings", "method": {"name": "r²SCAN", "program": "dft", "known_error": "In our tests on 74 crystals, none a known magnet or with a U, 83 quadrupole couplings lay typically 10% from the measured ones, but small ones can be far off, and in four salts with nearly degenerate d orbitals Fe's Mössbauer splittings were mostly 1.6 to 3 times too large."}, "notes": ["The gradients are for atoms at rest. Vzz is the tensor's principal value of largest size. A coupling is the size of eQVzz/h, for the isotope's tabulated quadrupole moment Q (Stone, IAEA, INDC(NDS)-0833, 2021). A site's number counts its element's sites in the structure's order.", "The gradients are those of the magnetic state, whose order, uneven filling of the orbitals or slight distortion can give a site a gradient or an asymmetry that the structure's symmetry forbids. Where it makes a site's atoms differ, the largest is given. An NQR line leaves out the hyperfine field of that order, which would split it.", "The remaining notes are on the crystal's structure and ground state.", "r²SCAN puts the magnetic metals Cr, Fe and Co too low in energy beside many of their compounds, so one that has been made can seem unstable, most of all where that element is among its competing phases.", "r²SCAN can give a metal moments that are too large, or that the real one lacks, and can choose the wrong order."], "caution": "Some of these results are doubtful; see the notes after them.", "values": {"sites": {"Sc1": {"Vzz_1e21_V_per_m2": -0.37, "asymmetry": 0.96, "Vzz_axis": "along b", "isotope": "45Sc", "quadrupole_coupling_size_MHz": 1.95, "highest_NQR_line_MHz": 0.377}, "Sc2": {"Vzz_1e21_V_per_m2": 0.34, "asymmetry": 0.12, "Vzz_axis": "along its bonds to Co and Rh", "isotope": "45Sc", "quadrupole_coupling_size_MHz": 1.83, "highest_NQR_line_MHz": 0.391}, "Co": {"Vzz_1e21_V_per_m2": -0.61, "asymmetry": 0.29, "isotope": "59Co", "quadrupole_coupling_size_MHz": 6.18, "highest_NQR_line_MHz": 1.31}, "Rh1": {"Vzz_1e21_V_per_m2": -1.18, "asymmetry": 0.64}, "Rh2": {"Vzz_1e21_V_per_m2": 0.67, "asymmetry": 0.38}, "Rh3": {"Vzz_1e21_V_per_m2": -0.34, "asymmetry": 0.72}}}, "structure": {"cell": {"a": 4.525, "b": 13.575, "c": 6.41}, "sites": [["Sc", "4k", 0, 0, 0.2465], ["Sc", "8n", 0, 0.3347, 0.248], ["Co", "2b", 0.5, 0, 0], ["Rh", "2c", 0.5, 0, 0.5], ["Rh", "4i", 0, 0.1663, 0], ["Rh", "4j", 0, 0.1672, 0.5]], "relaxed_in": "r²SCAN", "starting_structure": "a calculated one from the Alexandria database"}, "ground_state": {"method": "r²SCAN", "program": "dft", "energy_above_hull_meV_per_atom": 3, "magnetic_order": "ferromagnetic"}, "notes_on_the_results": {"notes": ["At Sc1, a coarser mesh of k-points changes the gradient by 10%.", "At Sc2, a coarser mesh of k-points changes the gradient by 13%.", "At Co, Rh1, Rh2 and Rh3, a coarser mesh of k-points may change the gradient by up to a quarter, or by 0.04 × 10²¹ V/m² where it is small.", "Where the asymmetry is near 1, Vzz's sign and axis say little."]}, "run_times": {"this_property": ["r²SCAN single point with electric field gradients, 2 runs (12 atoms, spin-polarised): 39 s (432 k-points) and 78 s (960 k-points) on 16 vCPUs (AMD EPYC)."]}}